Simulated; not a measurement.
{"formula": "Ga5Al", "space_group": "P2_1/m", "property": "orbital make-up of the electronic states", "method": {"name": "r²SCAN, with Löwdin's projections of the states", "program": "our DFT code", "known_error": "In our tests on 61 crystals, our DFT code and VASP agreed within 0.05 eV on a centre and 1 point on a share nine times in ten, but another choice of orbitals often changes a share by 10 to 60% of itself, and typically moves a centre by 0.1 eV, or by 0.3 for an early metal's d and 0.7 for a metal's p."}, "notes": ["Our DFT code projects the states on free atoms' orbitals, made orthogonal by Löwdin's method, and our own script averages over energy, so counts and shares are approximate.", "A shell's centre is the mean energy of the middle 80% of its filled states, over all its element's atoms, and its marks are the means around their 10% and 90% points. Its count includes its share of the bonds, so a formally empty shell has one too.", "Energies are from the Fermi level, and states are counted down to −17 eV. A shell may have gaps between its marks, so its centre is a mean and needn't be a level. Weight in a distant band can pull a mark far out, and the centre too.", "Densities of states are of both spins, and are converged to about 5%, except beside narrow peaks and in dips. Those at the Fermi level are averaged over about 0.1 eV, so beside a steep edge they take in its tail.", "The rest of the states lies in shells that aren't named, such as most elements' outer s, or in no orbital, as between the atoms."], "caution": "The crystal's structure or ground state is in some doubt; see the notes after the results.", "values": {"filled_shells": {"Ga 4s": {"electrons_per_atom": 1.1, "centre_eV": -5.79, "lower_mark_eV": -10.2, "upper_mark_eV": -1.4}, "Ga 4p": {"electrons_per_atom": 1.9, "centre_eV": -4.2, "lower_mark_eV": -9.2, "upper_mark_eV": -0.8}, "Al 3p": {"electrons_per_atom": 1.8, "centre_eV": -4.44, "lower_mark_eV": -9.5, "upper_mark_eV": -0.9}}, "states_at_the_fermi_level_per_eV_per_atom": 0.32, "mean_states_per_eV_per_atom_in_ranges_from_the_fermi_level": {"−1.5 to 0 eV": 0.34, "−0.3 to 0 eV": 0.31, "0 to 0.3 eV": 0.33, "0 to 1.5 eV": 0.37}, "shares_at_the_fermi_level_percent": {"Ga 4p": 60, "Ga 4s": 22, "Al 3p": 10, "the rest": 7}, "states_at_the_fermi_level_per_eV_per_atom_of_its_element": {"Ga 4s": 0.086, "Ga 4p": 0.23, "Al 3p": 0.2}}, "structure": {"cell": {"a": 4.206, "b": 9.842, "c": 5.51, "beta": 109.13}, "sites": [["Ga", "2e", 0.2332, 0.25, 0.4332], ["Ga", "4f", 0.23, 0.5823, 0.4337], ["Ga", "4f", 0.2334, 0.5847, 0.934], ["Al", "2e", 0.2224, 0.25, 0.9306]], "relaxed_in": "r²SCAN", "starting_structure": "a calculated one from the Alexandria database"}, "ground_state": {"method": "r²SCAN", "program": "our DFT code", "energy_above_hull_meV_per_atom": 89, "magnetic_order": "none"}, "notes_on_the_results": {"notes": ["Within 1.5 eV of the Fermi level the density of states, per eV and atom and averaged over about 0.1 eV, is highest (0.41) at +1.30 eV. Within 1.5 eV of the Fermi level it is lowest (0.30) at −0.30 eV.", "The remaining notes are on the crystal's structure and ground state.", "The crystal's relaxation moved far from the starting structure."]}, "run_times": {"this_property": ["Our DFT code, r²SCAN single point with density of states (12 atoms, 252 k-points, 1,547-point k-mesh for the density of states): 46 s on 16 vCPUs (AMD EPYC)."]}}